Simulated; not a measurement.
{"formula": "La6PtCl11", "space_group": "C2/m", "property": "refractive index and optical absorption", "method": {"name": "r²SCAN+rVV10 by independent particles, moved to HSE06's gap, without excitons, local fields, phonons or spin–orbit coupling", "program": "dft", "known_error": "We have no test on magnets, and in our tests on 54 other crystals with direct gaps over 1.2 eV, it missed the refractive index measured below the gap by 3% on average."}, "notes": ["In a magnet one shift for all transitions is crude, and those within an ion's own shell, which colour many such crystals, are missing. If p, d or f levels of Pt form a band edge, spin–orbit coupling mixes them, which can brighten a weak or forbidden transition, though not one that parity forbids, and can shrink the spread between polarisations. r²SCAN+rVV10 misplaces the f levels of La, so the transitions from or to them are unreliable.", "Spin–orbit coupling, which is left out, may change the gap and this spectrum.", "The onsets share the error of HSE06's gap. We have no test on such magnets, and in our tests on 44 magnetic insulators of 3d metals HSE06 missed the measured gap by 0.7 eV on average.", "Coordinates of k are in the reciprocal axes of the conventional cell.", "The remaining notes are on the crystal's structure and ground state.", "r²SCAN+rVV10 can choose the wrong magnetic order, or give one to a crystal that really has none."], "caution": "The crystal's structure or ground state is in some doubt; see the notes after the results.", "values": {"refractive_index_at_long_wavelengths": 2.65, "electronic_permittivity": 7.0, "refractive_index_at_589_nm": 2.17, "refractive_index_at_589_nm_by_polarisation": {"at 23° from c": 1.87, "at 27° from a": 1.9, "along b": 2.67}, "birefringence_at_long_wavelengths": 0.422, "birefringence_at_589_nm": 0.802, "abbe_number": null, "onset_of_direct_absorption_at_1_per_μm_eV": 1.03, "onset_above_band_gap_eV": 0.52, "onset_of_direct_absorption_at_10_per_μm_eV": 1.22, "direct_absorption_at_589_nm_per_μm": 25, "efficiency_of_an_ideal_solar_cell_0.5_μm_thick_by_direct_absorption_percent": 10.3}, "structure": {"cell": {"a": 10.416, "b": 12.867, "c": 7.495, "beta": 94.17}, "sites": [["La", "4i", 0.2034, 0, 0.2462], ["La", "8j", 0.1354, 0.1556, 0.7706], ["Pt", "2a", 0, 0, 0], ["Cl", "2c", 0, 0, 0.5], ["Cl", "4i", 0.3103, 0, 0.6353], ["Cl", "8j", 0.126, 0.2181, 0.3633], ["Cl", "8j", 0.1509, 0.3558, 0.9478]], "relaxed_in": "r²SCAN+rVV10", "starting_structure": "a guess, made by putting other elements into another crystal's structure, and relaxing or resizing it with learned potentials"}, "ground_state": {"method": "r²SCAN+rVV10", "program": "dft", "energy_above_hull_meV_per_atom": 0, "magnetic_order": "ferromagnetic", "kind_of_order_is_decided_in_this_method": false}, "notes_on_the_results": {"notes": ["Every transition is moved up by 0.39 eV, which makes the least direct gap 1.03 eV, as in HSE06. The band gap in HSE06 is 0.51 eV, and without a phonon or the flip of a spin nothing is absorbed between the two.", "The transition across r²SCAN+rVV10's least direct gap, at a point near k = (0.25, 0, −0.5), is weak: its Kane energy 2|p|²/m is 0.11 eV, as a mean over polarisations. The first transition at that point whose mean Kane energy is 1 eV or more lies 2.95 eV higher.", "Some polarisation reaches 1 per μm at 1.03 eV, and at 1.11 eV all of them do, a spread of 0.08 eV. The first polarisation lies at 12° from c and the last along b, 90° apart.", "Up to 8 eV, the mean ε₂, smoothed by 0.1 eV, has peaks of 5.0 at 1.3 eV, 5.7 at 1.8 eV, 3.1 at 4.3 eV and 2.4 at 4.9 eV.", "Light of 589 nm lies above the direct gap, so the index there is the real part of a complex one, which we haven't tested and which can change fast with the wavelength. The mean index doesn't rise from 656 nm to 486, where it is 2.36 and 1.87, so it has no Abbe number.", "Sunlight (AM1.5G) offers 66.6 mA/cm² above the band gap of 0.51 eV, of which a film 500 nm thick on a mirror, with no reflection at its front, absorbs 46.6 by direct transitions. With only the radiative loss of a perfect absorber with that gap, a film's efficiency would be 10.3%.", "The remaining notes are on the crystal's structure and ground state.", "The magnetic order is undecided, since a rougher run with opposed spins, which are slight within the atomic spheres, ended near or below parallel spins and wasn't followed up.", "In r²SCAN+rVV10, a gap as narrow as this crystal's is often half the real one, or less."]}, "run_times": {"this_property": ["HSE06 single point with band energies (18 atoms, 16 k-points, bands at 2 k-points, spin-polarised): 76 s on 16 vCPUs (AMD EPYC).", "PBEsol+U single point (18 atoms, 8 k-points, spin-polarised): 10 s on 4 vCPUs (AMD EPYC).", "HSE06 single point (18 atoms, 16 k-points, spin-polarised): 69 s on 16 vCPUs (AMD EPYC).", "r²SCAN+rVV10 single point with independent-particle optics (18 atoms, 80 k-points, 247 bands, k·p interpolation between the k-points, spin-polarised): 1.7 min on 16 vCPUs (AMD EPYC).", "r²SCAN+rVV10 single point with independent-particle optics (18 atoms, 80 k-points, 1 k-point for the optics, 105 empty bands, spin-polarised): 46 s on 16 vCPUs (AMD EPYC).", "Together these used 79 vCPU-minutes."]}}